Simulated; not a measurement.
{"formula": "Sr7Ca2Al3O12F3", "space_group": "P1", "property": "orbital make-up of the electronic states", "method": {"name": "r²SCAN, with Löwdin's projections of the states", "program": "our DFT code", "known_error": "In our tests on 61 crystals, our DFT code and VASP agreed within 0.05 eV on a centre and 1 point on a share nine times in ten, but another choice of orbitals often changes a share by 10 to 60% of itself, and typically moves a centre by 0.1 eV, or by 0.3 for an early metal's d and 0.7 for a metal's p."}, "notes": ["Our DFT code projects the states on free atoms' orbitals, made orthogonal by Löwdin's method, and our own script averages over energy, so counts and shares are approximate.", "A shell's centre is the mean energy of the middle 80% of its filled states, over all its element's atoms, and its marks are the means around their 10% and 90% points. Its count includes its share of the bonds, so a formally empty shell has one too.", "What a shell has below the lowest energy that is counted, as in the 2s bands of N, O and F, is left out, so its count can be short.", "Energies are from the valence-band top, and states are counted down to −12 eV. A shell may have gaps between its marks, so its centre is a mean and needn't be a level. Weight in a distant band can pull a mark far out, and the centre too.", "The shares of the highest filled and the lowest empty state are means over any states that are degenerate with them. Those within 0.3 eV can differ, since a flatter band nearby can outweigh that state.", "The empty d shells of Sr and Ca are projected on for the shares, and not for the counts.", "The d shells of Sr and Ca are wide enough to take in part of the neighbours' states, so their weight in the filled states can be too high.", "The remaining notes are on the crystal's structure and ground state.", "The gap in r²SCAN is typically 20 to 30% too narrow, by our tests."], "caution": "Some of these results are doubtful; see the notes after them.", "values": {"filled_shells": {"Al 3p": {"electrons_per_atom": 0.7, "centre_eV": -2.64, "lower_mark_eV": -3.0, "upper_mark_eV": -2.0}, "O 2p": {"electrons_per_atom": 5.3, "centre_eV": -1.65, "lower_mark_eV": -3.2, "upper_mark_eV": -0.6}, "F 2p": {"electrons_per_atom": 5.8, "centre_eV": -4.62, "lower_mark_eV": -4.9, "upper_mark_eV": -4.0}}, "shares_within_0.3_eV_of_the_valence_band_top_percent": {"O 2p": 94, "Sr 4d": 3, "Ca 3d": 1, "the rest": 2}, "shares_within_0.3_eV_of_the_conduction_band_bottom_percent": {"Sr 4d": 10, "O 2p": 4, "Ca 3d": 2, "the rest": 84}, "shares_of_the_highest_filled_state_percent": {"O 2p": 97, "Ca 3d": 1, "Sr 4d": 1, "the rest": 1}, "shares_of_the_lowest_empty_state_percent": {"Sr 4d": 7, "O 2p": 2, "Ca 3d": 1, "the rest": 90}}, "structure": {"cell": {"a": 6.671, "b": 7.239, "c": 17.315, "alpha": 82.13, "beta": 89.27, "gamma": 63.03}, "sites": [["Sr", "1a", 0, 0, 0], ["Sr", "1a", 0.0033, 1.0014, 0.4964], ["Sr", "1a", 0.1072, 0.442, 0.0276], ["Sr", "1a", 0.221, 0.8863, 0.8055], ["Sr", "1a", 0.337, 0.3307, 0.3297], ["Sr", "1a", 0.3342, 0.3339, 0.8315], ["Sr", "1a", 0.4459, 0.7768, 0.358], ["Sr", "1a", 0.444, 0.4407, 0.5262], ["Sr", "1a", 0.5578, 0.2179, 0.1382], ["Sr", "1a", 0.6667, 0.6641, 0.1654], ["Sr", "1a", 0.668, 0.6681, 0.6638], ["Sr", "1a", 0.7754, 0.1101, 0.6928], ["Sr", "1a", 0.7732, 0.7744, 0.8617], ["Sr", "1a", 0.8913, 0.554, 0.4701], ["Ca", "1a", 0.1123, 0.1105, 0.1928], ["Ca", "1a", 0.2172, 0.2167, 0.64], ["Ca", "1a", 0.5495, 0.5474, 0.9739], ["Ca", "1a", 0.8892, 0.8853, 0.304], ["Al", "1a", 0.1675, 0.6636, 0.1655], ["Al", "1a", 0.1661, 0.666, 0.6651], ["Al", "1a", 0.4945, 0.997, 0.0012], ["Al", "1a", 0.5018, 0.9984, 0.4974], ["Al", "1a", 0.8317, 0.3314, 0.8323], ["Al", "1a", 0.8392, 0.3328, 0.3296], ["O", "1a", 0.0005, 0.708, 0.7475], ["O", "1a", 0.0439, 0.6204, 0.5846], ["O", "1a", 0.0958, 0.1, 0.3404], ["O", "1a", 0.14, 0.4273, 0.1797], ["O", "1a", 0.1959, 0.9009, 0.6504], ["O", "1a", 0.2412, 0.2276, 0.4844], ["O", "1a", 0.288, 0.7074, 0.2467], ["O", "1a", 0.3274, 0.0408, 0.0839], ["O", "1a", 0.3327, 0.6223, 0.082], ["O", "1a", 0.3736, 0.9513, 0.9204], ["O", "1a", 0.4215, 0.4316, 0.6792], ["O", "1a", 0.4745, 0.7651, 0.511], ["O", "1a", 0.5265, 0.2308, 0.9857], ["O", "1a", 0.5711, 0.5607, 0.8207], ["O", "1a", 0.6172, 0.0394, 0.5808], ["O", "1a", 0.6695, 0.9595, 0.4143], ["O", "1a", 0.6768, 0.3704, 0.4129], ["O", "1a", 0.7187, 0.2872, 0.2488], ["O", "1a", 0.7505, 0.763, 0.0156], ["O", "1a", 0.8031, 0.0988, 0.8454], ["O", "1a", 0.8642, 0.5701, 0.3161], ["O", "1a", 0.9119, 0.8974, 0.1543], ["O", "1a", 0.9487, 0.3716, 0.9155], ["O", "1a", 0.9991, 0.2923, 0.7491], ["F", "1a", 0.1615, 0.6719, 0.4123], ["F", "1a", 0.1725, 0.6598, 0.9174], ["F", "1a", 0.4912, 0.0031, 0.7469], ["F", "1a", 0.5032, 0.9979, 0.2485], ["F", "1a", 0.8319, 0.3295, 0.082], ["F", "1a", 0.8427, 0.3284, 0.5831]], "relaxed_in": "r²SCAN", "starting_structure": "a calculated one from the Materials Project"}, "ground_state": {"method": "r²SCAN", "program": "our DFT code", "energy_above_hull_meV_per_atom": 11, "magnetic_order": "none"}, "notes_on_the_results": {"notes": ["The rest of the states lies in shells that aren't named, such as most elements' outer s, or in no orbital, as between the atoms. At the conduction-band bottom it is so large that the named shells are a poor description. Most metals' empty p shells aren't projected on, so their neighbours' counts and shares take in part of that weight."]}, "run_times": {"this_property": ["Our DFT code, r²SCAN single point with density of states, 2 runs (54 atoms, 60 k-points, 360-point k-mesh for the density of states): 23 to 28 min each on 16 vCPUs (AMD EPYC).", "Of these, the runs added for the analysis of the shells (methods run: r²SCAN) used 7.4 vCPU-hours.", "Of these, the runs added for the analysis of the band edges (methods run: r²SCAN) used 6.2 vCPU-hours.", "A calculation may also rest on runs that weren't added for it."]}}